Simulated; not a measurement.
{"formula": "Cu2SeS3", "space_group": "Pm", "property": "optical response and colour of a metal", "method": {"name": "r²SCAN", "program": "dft", "known_error": "In our tests on 21 metals, its reflectance near 633 nm missed the measured one by 4 percentage points in the median, but by 19 to 28 in copper, TiN and AuAl₂, and in an earlier test by 38 in VN."}, "notes": ["The spectrum is that of independent particles, without local fields or spin–orbit coupling. The free electrons' damping isn't calculated, but taken as 0.1 eV. The transitions between bands are smeared by 0.1 eV, and their lifetimes, which would smooth peaks and dips, are left out.", "A reflectance is a flat surface's at normal incidence, and the colour is that of its mirror reflection in daylight. They and ε are means over polarisations. The film is free-standing and has that mean ε, and the sunlight is AM1.5G. The sphere is far smaller than the wavelength, and a value for a range is a mean over photon energy. The dip is the lowest clear local minimum from 390 to 750 nm, and its place is only rough.", "r²SCAN puts the filled d bands of Cu too high, so any transitions from them begin too low, in a true metal by some tenths of an eV.", "The lowest plasmon is taken as the first energy at which ε₁ rises through zero with an ε₂ under 2, or under 5 if that zero is sharp. The strongest peak of energy loss can lie far higher."], "values": {"unscreened_plasma_energy_of_free_electrons_eV": 4.74, "least_unscreened_plasma_energy_over_polarisations_eV": 4.18, "polarisation_of_plasmon_and_onset": "in the direction in which the crystal conducts best", "lowest_plasmon_eV": 1.97, "interband_onset_eV": null, "width_of_clear_window_above_plasmon_eV": 0.0, "reflectance_percent": {"450 nm": 24, "550 nm": 14, "633 nm": 27, "650 nm": 33}, "permittivity_at_633_nm": {"ε1": -0.09, "ε2": 2.1}, "dip_in_reflectance": {"wavelength_nm": 570, "reflectance_percent": 12}, "interband_ε2": {"0.5 eV": 16, "0.75 eV": 16, "1 eV": 9.8, "1.25 eV": 5.5, "1.5 eV": 4.0, "2 eV": 1.7, "3 eV": 6.0, "5 eV": 5.5}, "plasmonic_quality_−ε1/ε2_at_633_nm": 0.05, "colour_CIELAB": {"L*": 47, "a*": 16, "b*": -14, "C*": 22}, "sunlight_absorbed_by_an_opaque_piece_percent": 50, "daylight_through_a_10_nm_film_percent": 77, "width_of_hyperbolic_range_eV": 0.0, "absorption_of_a_small_sphere_in_water_um2_per_um3": {"400 to 700 nm": 19, "700 to 1350 nm": 20}, "mean_interband_ε2_from_800_to_2500_nm": 10}, "structure": {"cell": {"a": 4.782, "b": 3.636, "c": 5.931, "beta": 90.17}, "sites": [["Cu", "1a", 0, 0, 0], ["Cu", "1b", 0.4755, 0.5, 0.4768], ["Se", "1a", 0.8107, 0, 0.6022], ["S", "1a", 0.1716, 0, 0.379], ["S", "1b", 0.3205, 0.5, 0.8894], ["S", "1b", 0.6631, 0.5, 0.0938]], "relaxed_in": "r²SCAN", "starting_structure": "a calculated one from the Open Quantum Materials Database"}, "ground_state": {"method": "r²SCAN", "program": "dft", "energy_above_hull_meV_per_atom": 34, "magnetic_order": "none"}, "notes_on_the_results": {"notes": ["The free electrons' plasma energy is 4.74 eV (5.3 along a, 4.7 along b and 4.2 along c). The plasmon is given for light polarised in the direction in which the crystal conducts best. With the transitions between bands, the lowest plasmon lies at 1.97 eV, where that polarisation's ε₁ rises through zero and ε₂, with the free electrons' part, is 2.2. With such a loss a zero counts only if its width is under a fifth of its energy, and this one's width is 0.31 eV.", "Up to 8 eV, the mean ε₂ of the transitions between bands has local peaks of 7.5 at 3.3 eV and 9.0 at 7.3 eV. For light polarised in the direction in which the crystal conducts best, the ε₂ of the transitions between bands is already over 1 at 0.3 eV, the lowest energy that is looked at, so no onset is given. It is over 1 at the plasmon, so no clear window, in which it would stay under 1, opens there.", "At 633 nm, by axis, ε is −1.4 + 1.8i along b, −0.49 + 2.3i at 25° from a and 1.6 + 2.1i at 25° from c. Depending on the polarisation, the reflectance runs from 11 to 42%, a contrast of 31 points.", "Between 0.5 and 5 eV, a small sphere of it in water absorbs with its most prominent peak at 1.79 eV, where its cross-section for each volume is 57 μm² per μm³ and ε is −3.3 + 2.4i for the polarisation that absorbs most. The sphere's plasmon needs ε₁ near −3.5 and a small ε₂.", "From 7.30 eV to 8 eV, the highest that is looked at, ε₁ is negative for one polarisation and positive for another, and that is the widest of several such stretches. But to count as hyperbolic it has to be larger in size than ε₂ in both, and no such range is 0.05 eV wide. Within that stretch it comes nearest at 7.99 eV, where ε is −2.6 + 8.7i at 18° from a and 1.9 + 5.5i along b."]}, "run_times": {"this_property": ["r²SCAN single point with independent-particle optics (6 atoms, 560 k-points, 140-point k-mesh for the optics, 69 bands, k·p interpolation between the k-points): 81 s on 4 vCPUs (AMD EPYC)."]}}